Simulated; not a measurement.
{"formula": "TiRuIrIn", "space_group": "F-43m", "property": "plasma frequency and Fermi velocity", "method": {"name": "r²SCAN", "program": "The DFT code and BoltzTraP2 26.3.1", "known_error": "In our tests on 28 metals, its plasma frequencies missed the measured ones by 13% in the median and were mostly too high, most of all in the magnets Fe and FeSn, at 1.7 and 2.6 times the measured."}, "notes": ["BoltzTraP2 interpolated the bands from 680 irreducible k-points. The sums over the Fermi surface are at 300 K, without spin–orbit coupling. The plasma frequency is Drude's, unscreened. All electrons are taken to have one mean free path λ, which isn't calculated. Correlations that make electrons heavier are left out."], "caution": "Some of these results are doubtful; see the notes after them.", "structure": {"cell": {"a": 6.279}, "sites": [["Ti", "4a", 0, 0, 0], ["Ru", "4c", 0.25, 0.25, 0.25], ["Ir", "4d", 0.75, 0.75, 0.75], ["In", "4b", 0.5, 0.5, 0.5]], "relaxed_in": "r²SCAN", "starting_structure": "a calculated one from the Alexandria database"}, "values": {"plasma_frequency_eV": 0.97, "rms_fermi_velocity_1e5_m_per_s": 2.96, "resistivity_times_mean_free_path_1e-16_ohm_m2": 182}, "ground_state": {"method": "r²SCAN", "program": "dft", "energy_above_hull_meV_per_atom": 0, "magnetic_order": "none"}, "notes_on_the_results": {"notes": ["On their own k-mesh, these sums have 0.064 states per eV and atom at the Fermi level.", "In this method it has few carriers, whose number rests on a slight overlap of the bands, so these figures are only rough.", "The remaining notes are on the crystal's structure and ground state.", "The ground state's bands, in r²SCAN, touch or overlap only slightly, and that functional can close a real gap."]}, "run_times": {"this_property": ["r²SCAN single point with band energies, 7 runs (4 atoms, 9×9×9 k-mesh): from 8 s (bands at 56 k-points) to 16 s (bands at 680 k-points) on 4 vCPUs (AMD EPYC), summing to 85 s.", "BoltzTraP2, band interpolation and Boltzmann transport, 4 runs (4 atoms, 5 bands): from 4 s (120 irreducible k-points) to 12 s (680 irreducible k-points) on 4 vCPUs (AMD EPYC), summing to 27 s.", "Together these used 7.5 vCPU-minutes."]}}